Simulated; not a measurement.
{"formula": "Sn2SeS3", "space_group": "Pmn2_1", "property": "spin–orbit splittings at the band edges", "method": {"name": "r²SCAN with spin–orbit coupling", "program": "dft", "known_error": "In our tests on 11 semiconductors with no atom heavier than tellurium, r²SCAN's split-off energies were typically 5% under the measured ones (in Carrier and Wei, arXiv:cond-mat/0403409), while its gaps are usually too narrow, and its spin splittings have had only one test against measurement (Sakano et al., arXiv:1205.3005)."}, "notes": ["The bands, and so the gap, were made self-consistent with spin–orbit coupling, with no atom moved.", "Coordinates of k are in the reciprocal axes of the conventional cell.", "The remaining notes are on the crystal's structure and ground state.", "The gap in r²SCAN+rVV10 is typically 20 to 30% too narrow, by our tests."], "values": {"r²SCAN_gap_without_the_coupling_eV": 1.2, "r²SCAN_gap_with_the_coupling_eV": 1.19, "valence_top_at": "near k = (0, 0.33, 0)", "conduction_bottom_at": "near k = (0.49, 0.5, 0)", "valence_spin_splitting_meV": 4, "valence_spin_splitting_coefficient_α_eV_Å": "under 0.05", "conduction_spin_splitting_meV": 15, "conduction_spin_splitting_coefficient_α_eV_Å": 0.32}, "structure": {"cell": {"a": 3.703, "b": 6.406, "c": 12.147}, "sites": [["Sn", "2a", 0, 0.0821, 0], ["Sn", "2a", 0, 0.4149, 0.4991], ["Se", "2a", 0, 0.4177, 0.1318], ["S", "2a", 0, 0.0842, 0.6188], ["S", "2a", 0, 0.7508, 0.8792], ["S", "2a", 0, 0.7502, 0.3798]], "relaxed_in": "r²SCAN+rVV10", "starting_structure": "a calculated one from the Open Quantum Materials Database"}, "ground_state": {"method": "r²SCAN+rVV10", "program": "dft", "energy_above_hull_meV_per_atom": 7, "magnetic_order": "none"}, "notes_on_the_results": {"notes": ["Without the coupling, the valence edge at the zone-boundary point k = (0, 0.5, 0) has three levels within 241 meV. With it, the second pair of levels there lies 171 meV lower than the first, and the third 327 meV lower. The closest fit to one threefold level has a split-off energy of 182 meV. That doesn't count as a value, since without the coupling another level lies only 124 meV beyond them, and may be among those pairs.", "Without the coupling, the conduction edge isn't a threefold level that lies clear of the other bands, so it gets no split-off energy.", "Spins at the valence edge: the band's two branches lie 3.5 meV apart. The edge lies 0.164 Å⁻¹ from the zone-boundary point k = (0, 0.5, 0), where time reversal makes them meet, and under 1 meV higher than the band there. Near that point they have no splitting that is linear in k, or one with a coefficient under 0.05 eV Å. The fit gives about 0.011, which is too small to be resolved here.", "Spins at the conduction edge: the band's two branches lie 15 meV apart. The edge lies 0.024 Å⁻¹ from the zone-boundary point k = (0.5, 0.5, 0), where time reversal makes them meet, and 2.5 meV lower than the band there. Near that point they part by 2αk, with a linear coefficient α of 0.32 eV Å along [1 0 0] and next to nothing across it. The spins keep mostly to one axis, along [0 1 0]. Their component along it makes up 100% of their squared length, with each direction of k weighted by its splitting squared. Rashba's pattern makes up 50% of the spins' squared length, with the same weights."]}, "run_times": {"this_property": ["r²SCAN single point, 2 runs (12 atoms): 12 s (30 k-points) and 26 s (150 k-points) on 4 vCPUs (AMD EPYC).", "r²SCAN single point with band energies (12 atoms, 30 k-points, bands at 66 k-points): 11 s on 16 vCPUs (AMD EPYC).", "r²SCAN single point with band energies (12 atoms, 30 k-points, bands at 35 k-points): 19 s on 4 vCPUs (AMD EPYC).", "r²SCAN+SOC single point with band energies (12 atoms, 30 k-points, with a search for the band edges over many further k-points): 63 s on 16 vCPUs (AMD EPYC).", "Together these used 24 vCPU-minutes."]}}